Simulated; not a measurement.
{"formula": "La3Ni4Al2", "space_group": "C2/m", "property": "orbital make-up of the electronic states", "method": {"name": "r²SCAN, with Löwdin's projections of the states", "program": "our DFT code", "known_error": "In our tests on 61 crystals, our DFT code and VASP agreed within 0.05 eV on a centre and 1 point on a share nine times in ten, but another choice of orbitals often changes a share by 10 to 60% of itself, and typically moves a centre by 0.1 eV, or by 0.3 for an early metal's d and 0.7 for a metal's p."}, "notes": ["Our DFT code projects the states on free atoms' orbitals, made orthogonal by Löwdin's method, and our own script averages over energy, so counts and shares are approximate.", "A shell's centre is the mean energy of the middle 80% of its filled states, over all its element's atoms, and its marks are the means around their 10% and 90% points. Its count includes its share of the bonds, so a formally empty shell has one too.", "Energies are from the Fermi level, and states are counted down to −12 eV, or −17 for La 5d and Al 3p. A shell may have gaps between its marks, so its centre is a mean and needn't be a level. Weight in a distant band can pull a mark far out, and the centre too.", "Densities of states are of both spins, and are converged to about 5%, except beside narrow peaks and in dips. Those at the Fermi level are averaged over about 0.1 eV, so beside a steep edge they take in its tail.", "The rest of the states lies in shells that aren't named, such as most elements' outer s, or in no orbital, as between the atoms. Most metals' empty p shells aren't projected on, so their neighbours' counts and shares take in part of that weight.", "The d shell of La is wide enough to take in part of the neighbours' states, so its weight in the filled states and at the Fermi level can be too high.", "The f shell of La is empty in the free atom, so its count is mixed in from other states, and its weight in the filled states and at the Fermi level depends much on the projection."], "structure": {"cell": {"a": 10.344, "b": 4.234, "c": 8.251, "beta": 98.16}, "sites": [["La", "2a", 0, 0, 0], ["La", "4i", 0.3766, 0, 0.6184], ["Ni", "4i", 0.0878, 0, 0.643], ["Ni", "4i", 0.2574, 0, 0.911], ["Al", "4i", 0.3222, 0, 0.2075]], "relaxed_in": "r²SCAN", "starting_structure": "a calculated one from the Alexandria database"}, "values": {"filled_shells": {"La 5d": {"electrons_per_atom": 2.3, "centre_eV": -2.11, "lower_mark_eV": -5.0, "upper_mark_eV": -0.3}, "La 4f": {"electrons_per_atom": 0.2, "centre_eV": -1.59, "lower_mark_eV": -3.3, "upper_mark_eV": -0.3}, "Ni 3d": {"electrons_per_atom": 8.9, "centre_eV": -1.9, "lower_mark_eV": -2.9, "upper_mark_eV": -1.0}, "Al 3p": {"electrons_per_atom": 2.3, "centre_eV": -2.47, "lower_mark_eV": -4.6, "upper_mark_eV": -0.4}}, "states_at_the_fermi_level_per_eV_per_atom": 0.75, "mean_states_per_eV_per_atom_in_ranges_from_the_fermi_level": {"−1.5 to 0 eV": 1.06, "−0.3 to 0 eV": 0.7, "0 to 0.3 eV": 0.8, "0 to 1.5 eV": 0.82}, "shares_at_the_fermi_level_percent": {"La 5d": 38, "Ni 3d": 32, "Al 3p": 16, "La 4f": 3, "the rest": 11}, "states_at_the_fermi_level_per_eV_per_atom_of_its_element": {"La 5d": 0.84, "La 4f": 0.074, "Ni 3d": 0.53, "Al 3p": 0.55}}, "ground_state": {"method": "r²SCAN", "program": "our DFT code", "energy_above_hull_meV_per_atom": 6, "magnetic_order": "none"}, "notes_on_the_results": {"notes": ["Within 1.5 eV of the Fermi level the density of states, per eV and atom and averaged over about 0.1 eV, is highest (2.21) at −1.25 eV. It stays above half of that from −2.88 to −1.07 eV, which reaches beyond those 1.5 eV. Within 1.5 eV of the Fermi level it is lowest (0.63) at +0.75 eV."]}, "run_times": {"this_property": ["Our DFT code, r²SCAN single point with density of states (9 atoms, 405 k-points, 2,312-point k-mesh for the density of states): 51 s on 16 vCPUs (AMD EPYC)."]}}